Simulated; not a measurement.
{"formula": "Cd(NO3)2·4H2O", "space_group": "Fdd2", "property": "band gap under pressure", "method": {"name": "r²SCAN+rVV10, from cells of slightly less and more volume with the shape and atoms relaxed, at 0 K", "program": "dft", "known_error": "In our tests of r²SCAN on nine mostly stiff crystals without moments, the gap's dE/d ln V was on average 1.0 eV from the measured one and its dE/dP 7 meV per GPa, though a soft crystal's error per GPa can be many times that."}, "notes": ["Its molecules, chains or layers are only weakly bound to one another, so the modulus, and any slope per GPa, is rough.", "The remaining notes are on the crystal's structure and ground state.", "In a crystal of molecules, the gap in r²SCAN+rVV10 was typically 35 to 45% narrower than by G₀W₀ in our tests."], "caution": "Some of these results are doubtful; see the notes after them.", "values": {"gap_slope_with_pressure_meV_per_GPa": -3.3, "gap_slope_with_log_volume_eV": 0.09, "least_direct_gap_slope_with_log_volume_eV": -0.09, "hydrostatic_bulk_modulus_GPa": 26.7}, "structure": {"cell": {"a": 5.696, "b": 25.189, "c": 10.63}, "sites": [["N", "16b", 0.091, 0.1622, 0], ["H", "16b", 0.0102, 0.1909, 0.6962], ["H", "16b", 0.0405, 0.2486, 0.2182], ["H", "16b", 0.1, 0.2998, 0.8762], ["H", "16b", 0.108, 0.1633, 0.3394], ["Cd", "8a", 0, 0, 0.2534], ["O", "16b", 0.0109, 0.2754, 0.1534], ["O", "16b", -0.0002, 0.3791, 0.2542], ["O", "16b", 0.0645, 0.2009, 0.3475], ["O", "16b", 0.0958, 0.3434, 0.5623], ["O", "16b", 0.1115, 0.2035, 0.9335]], "relaxed_in": "r²SCAN+rVV10", "starting_structure": "a calculated one from the Materials Project"}, "ground_state": {"method": "r²SCAN+rVV10", "program": "dft", "energy_above_hull_meV_per_atom": 0, "band_gap_eV": 4.18, "magnetic_order": "none"}, "notes_on_the_results": {"notes": ["With 2% less and more volume (steps of 0.02 in ln V), and the shape and atoms relaxed, the pressure changes by +0.57 and −0.50 GPa, which is a bulk modulus of 26.7 GPa. Each 1% of volume changes a by 0.43%, b by 0.12% and c by 0.45%.", "The r²SCAN+rVV10 gap changes by −2 meV when squeezed and by +2 meV when stretched, so dE/d ln V is 0.09 eV and dE/dP is −3.3 meV per GPa.", "The least direct gap changes by +2 meV when squeezed and by −2 meV when stretched, so its dE/d ln V is −0.09 eV and its dE/dP is 3.4 meV per GPa.", "A slope of under 1 eV in the volume is within the method's error, so even its sign is unsure."]}, "run_times": {"this_property": ["r²SCAN+rVV10 relaxation in a fixed cell, 6 runs (42 atoms, 120 k-points): from 32 s (1 step) to 73 s (6 steps) on 16 vCPUs (Intel Xeon), summing to 4.8 min.", "r²SCAN+rVV10 single point with band energies, 3 runs (42 atoms, 36 k-points, bands at 45 k-points): 19 to 23 s each on 16 vCPUs (Intel Xeon), summing to 63 s.", "Together these used 93 vCPU-minutes."]}}